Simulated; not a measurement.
{"formula": "RhPt2Cu", "space_group": "P4/mmm", "property": "relaxed structure and formation energy", "method": {"name": "r²SCAN", "program": "dft", "known_error": "On alloys and other crystals with few anions or none in our tests, it missed measured formation enthalpies by 0.05 eV per atom and volumes by 1.5% on average. Its competing phases and elements may have used any of our builds. Put on one zero, their energies agreed within 0.13 meV per atom in nine of ten, but about one magnetic run in fifty ended in another state."}, "notes": ["A learned potential took the relaxation's first steps, and DFT finished it. No distortion of lower symmetry was looked for, except any that an order of spins or orbitals brings, so the crystal may be unstable against one.", "The values with spin–orbit coupling rest on a further run, with no atom moved and the spins started along c. All the others leave it out.", "The hull is built from a list of measured and predicted phases of these elements, in the same method. Most of those were relaxed by a learned potential and then loosely by DFT, which in a few left the potential's cell as it was.", "In our tests the cohesive energies of 22 transition metals missed by 0.4 eV per atom on average, and a compound carries its elements' errors in proportion.", "The states at the Fermi level are averaged over about 0.1 eV.", "The formation energy is relative to fcc Rh, fcc Pt and fcc Cu.", "The magnetic orders were compared without spin–orbit coupling, which is strong on Rh, and can change which is lowest.", "r²SCAN can give a metal moments that are too large, or that the real one lacks, and can choose the wrong order."], "values": {"formation_energy_eV_per_atom": -0.098, "energy_above_hull_meV_per_atom": 22, "cohesive_energy_eV_per_atom": 5.27, "band_gap_eV": 0.0, "states_at_fermi_level_per_eV_per_atom": 0.68, "unenhanced_sommerfeld_coefficient_mJ_per_K2_per_mol_of_atoms": 1.6, "density_g_per_cm3": 16.4, "volume_Å3_per_atom": 14.09, "magnetic_order": "ferromagnetic", "kind_of_order_is_decided_in_this_method": true, "net_moment_μB_per_formula_unit": 1.83, "formation_energy_with_spin_orbit_eV_per_atom": -0.091, "band_gap_with_spin_orbit_eV": 0.0, "states_at_fermi_level_with_spin_orbit_per_eV_per_atom": 0.79, "dimensions_of_bonding": 3, "is_polar": false, "nearest_neighbours_Å": {"Pt–Cu": 2.65, "Rh–Rh": 2.74}, "neighbours": {"Rh": "4 Rh at 2.74 Å and 8 Pt at 2.74 Å [cuboctahedron]", "Pt": "4 Cu at 2.65 Å, 4 Pt at 2.74 Å and 4 Rh at 2.74 Å [cuboctahedron]", "Cu": "8 Pt at 2.65 Å and 4 Cu at 2.74 Å [cuboctahedron]"}, "shortest_distances_of_other_pairs_Å": {"Rh–Cu": 3.75}, "lowest_mixture_of_other_formulas": [{"formula": "Pt3Cu", "space_group": "Cmmm", "share_of_atoms": 0.438, "formation_energy_eV_per_atom": -0.141, "structure_is_from": "Alexandria"}, {"formula": "PtCu", "space_group": "R-3m", "share_of_atoms": 0.281, "formation_energy_eV_per_atom": -0.184, "structure_is_from": "the Materials Project"}, {"formula": "Rh8Pt", "space_group": "I4/mmm", "share_of_atoms": 0.281, "formation_energy_eV_per_atom": -0.012, "structure_is_from": "Alexandria"}], "energy_above_that_mixture_meV_per_atom": 19}, "structure": {"cell": {"a": 2.741, "c": 7.498}, "sites": [["Rh", "1a", 0, 0, 0], ["Pt", "2h", 0.5, 0.5, 0.2591], ["Cu", "1b", 0, 0, 0.5]], "relaxed_in": "r²SCAN", "before_relaxation": {"source": "a calculated one from the Alexandria database", "space_group": "P4/mmm", "cell": {"a": 2.763, "c": 7.592}, "sites": [["Rh", "1a", 0, 0, 0], ["Pt", "2h", 0.5, 0.5, 0.2574], ["Cu", "1b", 0, 0, 0.5]]}}, "notes_on_the_results": {"notes": ["The crystal lies 22 meV per atom above another structure of this formula, one from Alexandria in space group Cmmm. That structure has a formation energy of −0.120 eV per atom and 14.0 Å³ per atom, and is listed with 4 atoms in its primitive cell. On its own mesh of k-points, that structure's gap is zero in r²SCAN."]}, "run_times": {"relaxation_and_ground_state": ["The learned potential PET-MAD, first guess at the structure, which DFT may not use (4 atoms): 17 s on 4 vCPUs (AMD EPYC).", "r²SCAN single point, 11 runs: from 4 s (4 atoms, 768 k-points, light settings) to 58 s (16 atoms, 196 k-points, spin-polarised, light settings) on 4 vCPUs (Intel Xeon), summing to 2.9 min.", "r²SCAN single point, 5 runs (spin-polarised): from 17 s (16 atoms, 192 k-points, light settings) to 59 s (16 atoms, 1,156 k-points) on 16 vCPUs (Intel Xeon), summing to 3.2 min.", "r²SCAN relaxation (4 atoms, 726 k-points, spin-polarised, 5 steps): 22 s on 4 vCPUs (Intel Xeon).", "r²SCAN relaxation, 3 runs (spin-polarised, 5 steps): from 9 s (4 atoms, 4,624 k-points) to 16 s (8 atoms, 2,312 k-points) on 16 vCPUs, summing to 41 s.", "r²SCAN single point, 3 runs (8 atoms, spin-polarised, light settings): from 54 s (384 k-points) to 1.8 min (400 k-points) on 4 vCPUs (Intel Xeon), summing to 4.1 min.", "r²SCAN single point with band energies (4 atoms, 4,624 k-points, bands at 333 k-points, spin-polarised): 21 s on 16 vCPUs (Intel Xeon).", "r²SCAN single point with density of states (4 atoms, 3,200 k-points, spin-polarised): 7 s on 16 vCPUs (AMD EPYC).", "r²SCAN+SOC single point with density of states (4 atoms, 3,200 k-points): 44 s on 16 vCPUs (Intel Xeon).", "Together these used 1.9 vCPU-hours."]}}